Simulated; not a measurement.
{"formula": "Ba2SiO4", "space_group": "Pnma", "property": "lattice thermal conductivity", "of": {"temperature_K": 300}, "method": {"name": "the phonons' Boltzmann equation with three-phonon, four-phonon and isotope scattering, and wave-like tunnelling between branches, on forces from r²SCAN", "program": "The DFT code, phono3py 4.13 and FourPhonon 1.3, with our own scripts for the force constants", "known_error": "In our test of r²SCAN near 300 K on 7 crystals with such strongly damped phonons, it was typically a factor of 1.4 from the measured value, and mostly too low."}, "notes": ["The crystal is taken as perfectly ordered, and any mixing of its elements on one kind of site, as in a solid solution, would usually lower the conductivity, and greatly if their masses differ widely.", "The conductivity is a mean over directions, for the perfect lattice as it is at 0 K, whether or not that survives to this temperature.", "The force constants were fitted to the forces in 50 randomly displaced supercells, with Born charges found by perturbation theory with r²SCAN.", "The strongest bonds set the cubic forces' share, which says little of a loosely held atom.", "The carriers' medians are weighted by the heat that each mode carries, and that of the free path needn't be the product of the other two. These medians follow whichever modes still carry the heat, so more scattering can raise them.", "Branches are counted from the lowest at each wavevector.", "The phonons' mesh has 175 wavevectors, and a listed mode's share of the heat is that of all its equivalent wavevectors together. The modes nearest Γ also stand for the longer waves that the mesh misses, so their shares, and those of the lowest frequencies, depend on the mesh. The four-phonon rates are sampled at random, so the lifetime and share of a mode that is scattered mostly that way can be far off.", "Tunnelling between branches is in the conductivity, and is left out of the shares of the heat and of the medians. Tunnelling isn't calculated again for any figure in grains, with one isotope or without four-phonon scattering.", "The grains' walls are taken to scatter every phonon.", "Wavevectors q are in the reciprocal axes of the conventional cell.", "The remaining notes are on the crystal's structure and ground state.", "The gap in r²SCAN is typically 20 to 30% too narrow, by our tests."], "caution": "Some of these results are doubtful; see the notes after them.", "structure": {"cell": {"a": 7.521, "b": 5.802, "c": 10.257}, "sites": [["Ba", "4c", 0.0086, 0.25, 0.1943], ["Ba", "4c", 0.3389, 0.25, 0.9155], ["Si", "4c", 0.272, 0.25, 0.5794], ["O", "4c", 0.194, 0.25, 0.4291], ["O", "4c", 0.4886, 0.25, 0.584], ["O", "8d", 0.1929, 0.0189, 0.6499]], "relaxed_in": "r²SCAN", "starting_structure": "a calculated one from the Materials Project"}, "values": {"conductivity_W_per_m_K": 1.2, "conductivity_by_axis_W_per_m_K": {"a": 1.3, "b": 1.2, "c": 0.96}, "isotopically_pure_conductivity_W_per_m_K": 1.2, "conductivity_in_100_nm_grains_W_per_m_K": 1.0, "lattice_thermal_diffusivity_mm2_per_s": 0.58, "isochoric_heat_capacity_MJ_per_m3_K": 1.99, "heat_carriers": {"median_free_path_nm": 8.6, "median_speed_km_per_s": 2.2, "median_lifetime_ps": 3.5, "percent_of_heat_capacity_that_carries_half_the_heat": 0.66}, "frequency_below_which_heat_is_carried_cm-1": {"50%": 47, "90%": 240}, "percent_of_heat_by_frequency_cm-1": {"0 to 50": 54, "50 to 100": 18, "100 to 150": 9, "150 to 200": 4, "200 to 250": 5, "250 to 300": 2, "300 to 350": 0, "350 to 400": 2, "over 400": 5}, "percent_of_heat_by_branch": {"1": 18, "2": 29, "3": 10, "4": 3, "5": 5, "6": 1, "7 to 84": 35}, "modes_that_carry_the_most_heat": [{"branch": 2, "at": "q = (0, 0, 1/5)", "equivalent_wavevectors": 2, "frequency_cm-1": 18, "speed_km_per_s": 2.7, "lifetime_ps": 41, "percent_of_heat": 5.2}, {"branch": 1, "at": "q = (1/5, 0, 0)", "equivalent_wavevectors": 2, "frequency_cm-1": 25, "speed_km_per_s": 2.7, "lifetime_ps": 25, "percent_of_heat": 5.1}, {"branch": 2, "at": "q = (0, 1/7, 0)", "equivalent_wavevectors": 2, "frequency_cm-1": 24, "speed_km_per_s": 2.8, "lifetime_ps": 24, "percent_of_heat": 4.5}, {"branch": 2, "at": "q = (0, 1/7, 1/5)", "equivalent_wavevectors": 4, "frequency_cm-1": 29, "speed_km_per_s": 2.6, "lifetime_ps": 16, "percent_of_heat": 4.3}, {"branch": 2, "at": "q = (1/5, 0, 1/5)", "equivalent_wavevectors": 4, "frequency_cm-1": 30, "speed_km_per_s": 2.5, "lifetime_ps": 12, "percent_of_heat": 3.2}, {"branch": 3, "at": "q = (0, 0, 1/5)", "equivalent_wavevectors": 2, "frequency_cm-1": 30, "speed_km_per_s": 4.3, "lifetime_ps": 9.0, "percent_of_heat": 2.9}, {"branch": 2, "at": "q = (1/5, 0, 0)", "equivalent_wavevectors": 2, "frequency_cm-1": 25, "speed_km_per_s": 2.5, "lifetime_ps": 14, "percent_of_heat": 2.5}, {"branch": 3, "at": "q = (1/5, 0, 0)", "equivalent_wavevectors": 2, "frequency_cm-1": 47, "speed_km_per_s": 5.0, "lifetime_ps": 3.6, "percent_of_heat": 2.4}], "heat_capacity_weighted_anharmonic_linewidth_percent_of_frequency": 4.8, "cubic_forces_at_classical_thermal_displacements_percent_of_harmonic": 16, "four_phonon_percent_of_heat_carrying_phonons_scattering": 20, "tunnelling_percent_of_conductivity": 28}, "ground_state": {"method": "r²SCAN", "program": "dft", "energy_above_hull_meV_per_atom": 0, "magnetic_order": "none"}, "notes_on_the_results": {"notes": ["The conductivity would be 23% higher without four-phonon scattering, and unchanged in the relaxation-time approximation.", "Our own correction for the longest sound waves, which phono3py's mesh samples poorly, gives 13% of the conductivity.", "At 300 K its phonons are strongly damped. Heat then also shifts their frequencies, which is left out, and can change the value by a third or more.", "A separate calculation of its harmonic spectrum, by frozen waves, found no imaginary mode at its own wavevectors."]}, "run_times": {"this_property": ["Drawing of randomly displaced supercells: 2 s on 4 vCPUs (Intel Xeon).", "r²SCAN single point, 50 runs: from 11 s (84 atoms, 3 k-points) to 94 s (140 atoms, 4 k-points) on 16 vCPUs, summing to 25 min.", "r²SCAN single point, 4 runs (84 atoms, 2 k-points): 31 to 37 s each on 4 vCPUs, summing to 2.2 min.", "r²SCAN DFPT permittivity and Born charges with their ground state (28 atoms, 24 k-points, 32-point k-mesh for the field's response in a reduced basis): 4.6 min on 16 vCPUs (AMD EPYC).", "phono3py and FourPhonon, phonon Boltzmann transport with three-phonon scattering and randomly sampled four-phonon processes, after a fit of force constants to given forces (28 atoms, 175 three-phonon q-points): 4.1 min on 16 vCPUs (AMD EPYC).", "Together these used 9.2 vCPU-hours."]}}